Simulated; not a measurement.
{"case": "N in place of Si at the interface of MoSi₂(110) on Si(111)", "method": "The results below are calculated by density functional theory, and not measured. Each follows the name of its functional. The learned potential PET-MAD relaxed 262 starting structures. From its lowest, undistorted sites and displacements of the best, r²SCAN in our DFT code (PAW, 500 eV, Gaussian smearing of 0.1 eV) relaxed 32 to 0.02 eV/Å on a shifted 3×3 k-mesh, and gave the listed sites' values on 6×6. The slab has a dipole correction. Its two ends are held, at the distance that PET-MAD's relaxation or else the clean cell gave, unless r²SCAN's stress across it was over 0.3 GPa and so reset that. HSE06, also in our DFT code, ran on the whole cell at r²SCAN's structures. Its value is its difference from r²SCAN on 3×3, added to r²SCAN's. Taking that on 2×2 instead moves the energies and shifts that are given by up to 0.03 eV. For 3 of HSE06's sites our DFT code warned that a state with a gap or unpaired electrons might lie lower, which wasn't pursued. Band edges are the bulk crystal's in the same functional, placed in the cell by the potential at its atoms. A site has spin only where a moment is given. Nothing has spin–orbit coupling.", "check_against_measurements": "This method failed its check against measurements: r²SCAN missed 14 segregation and partition energies at silicides and germanides by 0.46 eV (root mean square), against 0.28 eV for guessing zero, though nearly all of those rest on one study each and about half weren't at equilibrium. Its shifts at the lowest site missed 22 measured changes in the effective barrier, mostly at unknown densities of dopant, by 0.26 eV, against 0.29 eV for guessing no change, and had the right sign for only 11 of the 15 that were 0.1 eV or more. No measurement tested the segregation energy from the semiconductor's interior, which site is lowest, the barriers themselves, or any value in HSE06 or at the lower density.", "numerical_checks": "In 24 cases at contacts, r²SCAN single points in VASP came within 0.08 eV of our DFT code's for one segregation energy each and any shift, and a finer k-mesh moved those by up to 0.04 eV. A longer search found no lower site for that energy but for a form of Se in Si that only a dense sheet can take. A slab thinner by a fifth moved four dopants' energies at one contact by up to 0.07 eV from the semiconductor's interior and 0.13 eV from the metal's.", "limits": "This is one ordered interface at 0 K, with one dopant atom in each cell. It has no steps, dislocations, vacancies, clusters or second phases, which can dominate a real sample, and nothing tests whether so much of the dopant would dissolve.", "interface": "Calculated figures here are r²SCAN's, unless another method is named. MoSi₂ (C11b, space group I4/mmm, with a = 3.20 and c = 7.82 Å before straining) is laid with its (110) face on Si(111), and its [0 0 1] direction along the semiconductor's [1 −1 0]. The semiconductor has r²SCAN's own lattice, and the contact is strained to fit it, by −1.5% along that direction and −1.8% across it. That leaves it under a mean compression of 7.0 GPa, which a relaxed film lacks. That stress raises a dopant's energy inside the contact by about 0.22 eV for each 5 Å³ that it adds, and does the opposite for one that shrinks the crystal. This orientation was picked because it fits a small cell, and needn't be the one in which a real film grows. The Si ends in a plane of 4 Si. The next plane has 4 Si, and the one over it 6 Si and 3 Mo. At the interface, 4 Si lie off the contact's own sites, and are counted with it. The bonds from the semiconductor to the contact, up to 1.2 times the sum of the covalent radii, are 4 Si–Si of 2.34 to 2.37 Å. The slab has 29 Å of the semiconductor under 16 Å of the contact. The contact's far face is held on the strained crystal's sites, and is bare. Hydrogen closes every bond of the semiconductor's far face. The learned potential PET-MAD searched over where each crystal ends and how the two lie, with single atoms of Mo and Si added or removed, and r²SCAN relaxed 8 of its lowest structures. The lowest of those was taken. Short anneals with that potential then found no lower arrangement of the same atoms, and in r²SCAN another is only 0.05 eV higher. The search may have missed a lower structure, and kept only abrupt ones, so any mixing or further reaction of the two crystals is left out. The structure wasn't compared with a measured one.", "definitions": "The segregation energy is that of the cell with N on the lowest site found at the interface, less that with it on the lowest found in one side's interior, both in place of Si. It is negative where the dopant prefers the interface, which reaches from about 4.5 Å under the boundary to 4.2 Å over it. The boundary is the height at which Si, below, meets MoSi₂. The energies in sites count from that lowest site at the interface. Every cell is neutral and has one dopant, so in an interior too the dopants form a sheet. Its carriers can pass to the other side, 1 to 2 nm away, so that reference isn't a bulk crystal's at a set Fermi level. The shift is the doped cell's barrier for electrons less the clean cell's, from the electrostatic potential at the deep atoms of each side, so that it includes any band bending in the first 1 to 2 nm. The barrier for holes changes by as much the other way. A barrier lies between the Fermi level and a band edge of bulk Si, and is negative where the Fermi level is in that band. N was also tried in place of Mo or as an interstitial, with DFT only where the potential put that near the lowest. Sites that replace different atoms are compared at the chemical potentials that the crystals Si and MoSi₂ set.", "warnings": ["There is no value at a lower density, so how far the results are from a lone dopant's is untested.", "Some of these results are doubtful; see the notes after them."], "dopant_density_in_1e14_per_cm2": 1.95, "segregation_energy_eV": {"from the interior of Si": {"r2SCAN": -1.59, "HSE06": null}, "from the interior of MoSi₂": {"r2SCAN": -3.32, "HSE06": -3.71}}, "electron_barrier_shift_eV": {"r2SCAN": 0.06, "HSE06": 0.13}, "lowest_site_at_the_interface": {"relaxed_in": "r2SCAN", "place": "the first atomic layer of MoSi₂", "sort": "in place of Si", "height_over_the_boundary_A": 1.0, "neighbours": "3 Si at 1.79 to 1.90 Å", "replaces_atom": 83, "moved_off_that_site_A": 0.7}, "partition_energy_eV": {"inside MoSi₂ less inside Si": {"r2SCAN": 1.73, "HSE06": null}}, "barriers_eV": {"r2SCAN": {"clean": {"for electrons": 0.31, "for holes": 0.47}, "doped": {"for electrons": 0.37, "for holes": 0.41}}, "HSE06": {"clean": {"for electrons": 0.44, "for holes": 0.71}, "doped": {"for electrons": 0.57, "for holes": 0.58}}}, "over_all_sorts_of_site_in_r2SCAN": {"lowest_sort": {"at the interface": "as an interstitial", "inside Si": "as an interstitial", "inside MoSi₂": "in place of Mo"}, "segregation_energy_eV": {"from the interior of Si": -1.82, "from the interior of MoSi₂": -3.51}, "electron_barrier_shift_eV": -0.17}, "sites": [{"relaxed_in": "r2SCAN", "place": "the interior of Si", "sort": "in place of Si", "height_over_the_boundary_A": -14.7, "neighbours": "3 Si at 1.82 to 1.86 Å", "replaces_atom": 36, "moved_off_that_site_A": 0.5, "moment_muB": {"r2SCAN": 0.9}, "counts_as_the_interface": false, "energy_eV": {"r2SCAN": 1.59, "HSE06": null}, "raises_the_upper_ends_levels_against_the_lowers_by_eV": {"r2SCAN": -0.28}}, {"relaxed_in": "r2SCAN", "place": "the interior of Si", "sort": "as an interstitial", "height_over_the_boundary_A": -12.0, "neighbours": "3 Si at 1.72 to 1.78 Å", "largest_move_of_another_atom_A": 0.6, "moment_muB": {"r2SCAN": 1.0}, "counts_as_the_interface": false, "energy_eV": {"r2SCAN": 1.33}}, {"relaxed_in": "r2SCAN", "place": "the sixth atomic layer of Si", "sort": "in place of Si", "height_over_the_boundary_A": -8.4, "neighbours": "3 Si at 1.82 to 1.85 Å", "replaces_atom": 58, "moved_off_that_site_A": 0.5, "moment_muB": {"r2SCAN": 1.2}, "counts_as_the_interface": false, "energy_eV": {"r2SCAN": 1.52}, "raises_the_upper_ends_levels_against_the_lowers_by_eV": {"r2SCAN": -0.24}}, {"relaxed_in": "r2SCAN", "place": "the third atomic layer of Si", "sort": "in place of Si", "height_over_the_boundary_A": -4.1, "neighbours": "3 Si at 1.80 to 1.86 Å", "replaces_atom": 80, "moved_off_that_site_A": 0.5, "moment_muB": {"r2SCAN": 1.2}, "counts_as_the_interface": true, "energy_eV": {"r2SCAN": 1.41, "HSE06": null}, "electron_barrier_shift_eV": {"r2SCAN": 0.16, "HSE06": null}}, {"relaxed_in": "r2SCAN", "place": "the first atomic layer of Si", "sort": "in place of Si", "height_over_the_boundary_A": -1.6, "neighbours": "3 Si at 1.89 to 1.91 Å", "replaces_atom": 77, "moved_off_that_site_A": 0.5, "counts_as_the_interface": true, "energy_eV": {"r2SCAN": 1.43}, "electron_barrier_shift_eV": {"r2SCAN": 0.09}}, {"relaxed_in": "r2SCAN", "place": "the first atomic layer of MoSi₂", "sort": "in place of Si", "height_over_the_boundary_A": 0.6, "neighbours": "3 Si at 1.80 to 1.84 Å", "replaces_atom": 78, "moved_off_that_site_A": 0.7, "largest_move_of_another_atom_A": 1.0, "counts_as_the_interface": true, "energy_eV": {"r2SCAN": 0.81}, "electron_barrier_shift_eV": {"r2SCAN": -0.04}}, {"relaxed_in": "r2SCAN", "place": "the first atomic layer of MoSi₂", "sort": "in place of Si", "height_over_the_boundary_A": 0.8, "neighbours": "2 Si at 1.72 Å and 1 Mo at 2.31 Å", "replaces_atom": 78, "moved_off_that_site_A": 0.7, "largest_move_of_another_atom_A": 1.4, "counts_as_the_interface": true, "energy_eV": {"r2SCAN": 0.47}, "electron_barrier_shift_eV": {"r2SCAN": 0.13}}, {"relaxed_in": "r2SCAN", "place": "the first atomic layer of MoSi₂", "sort": "in place of Si", "height_over_the_boundary_A": 1.0, "neighbours": "3 Si at 1.79 to 1.90 Å", "replaces_atom": 83, "moved_off_that_site_A": 0.7, "counts_as_the_interface": true, "energy_eV": {"r2SCAN": 0.0, "HSE06": 0.0}, "electron_barrier_shift_eV": {"r2SCAN": 0.06, "HSE06": 0.13}}, {"relaxed_in": "r2SCAN", "place": "the interface", "sort": "as an interstitial", "height_over_the_boundary_A": 1.0, "neighbours": "4 Si at 1.78 to 1.97 Å", "largest_move_of_another_atom_A": 0.9, "counts_as_the_interface": true, "energy_eV": {"r2SCAN": -0.49, "HSE06": -0.71}, "electron_barrier_shift_eV": {"r2SCAN": -0.17, "HSE06": -0.15}}, {"relaxed_in": "r2SCAN", "place": "the interface", "sort": "in place of Si", "height_over_the_boundary_A": 2.2, "neighbours": "2 Si at 1.73 to 1.74 Å and 2 Mo at 2.33 to 2.49 Å", "replaces_atom": 90, "moved_off_that_site_A": 1.4, "largest_move_of_another_atom_A": 1.0, "counts_as_the_interface": true, "energy_eV": {"r2SCAN": 0.61}, "electron_barrier_shift_eV": {"r2SCAN": 0.1}}, {"relaxed_in": "r2SCAN", "place": "the interior of MoSi₂", "sort": "in place of Si", "height_over_the_boundary_A": 7.6, "neighbours": "1 Si at 1.77 Å and 4 Mo at 2.20 to 2.33 Å", "replaces_atom": 96, "moved_off_that_site_A": 0.9, "counts_as_the_interface": false, "energy_eV": {"r2SCAN": 3.39}}, {"relaxed_in": "r2SCAN", "place": "the interior of MoSi₂", "sort": "in place of Si", "height_over_the_boundary_A": 7.6, "neighbours": "1 Si at 1.77 Å and 4 Mo at 2.21 to 2.30 Å", "replaces_atom": 114, "moved_off_that_site_A": 0.9, "counts_as_the_interface": false, "energy_eV": {"r2SCAN": 3.32, "HSE06": 3.71}}, {"relaxed_in": "r2SCAN", "place": "the interior of MoSi₂", "sort": "in place of Mo", "height_over_the_boundary_A": 10.1, "neighbours": "4 Si at 1.73 to 1.92 Å", "replaces_atom": 128, "moved_off_that_site_A": 1.2, "counts_as_the_interface": false, "energy_eV": {"r2SCAN": 3.01}}], "change_in_an_electrons_potential_energy": {"about": "In r²SCAN, with the dopant on that lowest site: the median over the other atoms in slices of 4 Å, against the deep atoms of Si.", "height_over_the_boundary_A": [-30, -27, -23, -18, -14, -10, -6, -2, 3, 6, 10, 13, 17], "eV": [0.0, 0.0, 0.0, 0.0, 0.0, 0.0, 0.01, 0.04, 0.07, 0.07, 0.02, -0.06, -0.14]}, "why_null": ["For HSE06's segregation energy from Si, HSE06's partition energy and an energy in sites: the metal took on a moment far from the dopant, which the clean cell wasn't allowed.", "For an energy in sites and a shift in sites: a run gave no sound result."], "structures": {"about": "Cartesian positions in Å, both relaxed in r²SCAN. The doped one has the lowest site at the interface, and began as the clean one with that atom replaced. Atoms count from 1.", "cell": [[7.6993, 0.0, 0.0], [-3.8496, 6.6678, 0.0], [0.0, 0.0, 61.3805]], "boundary_z": 38.17, "held_atoms": [1, 2, 8, 9, 15, 16, 22, 23, 29, 30, 31, 32, 122, 123, 124, 125, 126, 127, 134, 135, 136, 137, 138, 139, 146, 147, 148, 149, 150, 151], "clean": ["Si -1.913 3.330 7.995", "Si 0.012 4.442 8.755", "Si 0.013 4.442 11.109", "Si 1.937 5.554 11.895", "Si 1.938 5.554 14.252", "Si -3.837 6.665 15.038", "Si -3.837 6.665 17.395", "Si -3.837 6.664 7.995", "Si 1.937 1.108 8.755", "Si 1.938 1.108 11.109", "Si 3.862 2.220 11.895", "Si 3.862 2.220 14.252", "Si -1.913 3.331 15.038", "Si -1.912 3.331 17.395", "Si 1.937 3.331 7.995", "Si 3.862 4.442 8.755", "Si 3.862 4.442 11.109", "Si -1.912 5.553 11.896", "Si -1.912 5.554 14.252", "Si 0.012 6.665 15.037", "Si 0.013 6.665 17.394", "Si 0.012 6.664 7.995", "Si 5.787 1.108 8.755", "Si 5.787 1.108 11.109", "Si 0.012 2.220 11.896", "Si 0.013 2.220 14.252", "Si 1.937 3.331 15.037", "Si 1.938 3.332 17.394", "H -1.912 3.331 6.500", "H -3.838 6.665 6.500", "H 1.937 3.331 6.500", "H 0.012 6.664 6.500", "Si 1.937 1.109 18.180", "Si 1.937 1.109 20.537", "Si 3.861 2.221 21.324", "Si 3.861 2.221 23.682", "Si -1.913 3.333 24.465", "Si -1.913 3.332 26.822", "Si 0.010 4.443 27.612", "Si 0.007 4.442 29.970", "Si 1.933 5.554 30.750", "Si 0.013 4.443 18.180", "Si 0.013 4.444 20.537", "Si 1.937 5.555 21.326", "Si 1.937 5.555 23.684", "Si -3.836 6.668 24.465", "Si -3.834 6.669 26.821", "Si 1.937 1.111 27.620", "Si 1.939 1.112 29.983", "Si 3.874 2.230 30.744", "Si 5.786 1.109 18.181", "Si 5.787 1.109 20.539", "Si 0.012 2.221 21.322", "Si 0.012 2.222 23.679", "Si 1.936 3.332 24.469", "Si 1.935 3.332 26.827", "Si 3.861 4.447 27.604", "Si 3.860 4.449 29.958", "Si -1.918 5.552 30.759", "Si 3.862 4.443 18.181", "Si 3.862 4.443 20.538", "Si -1.912 5.555 21.322", "Si -1.912 5.555 23.679", "Si 0.010 6.666 24.469", "Si 0.010 6.666 26.826", "Si 5.788 1.109 27.604", "Si 5.788 1.107 29.958", "Si 0.004 2.220 30.759", "Si 1.926 5.549 33.108", "Si 3.847 6.659 33.900", "Si 3.828 6.648 36.260", "Si 1.901 1.090 37.035", "Si 1.814 1.041 39.370", "Si 3.888 2.237 33.097", "Si -1.900 3.342 33.954", "Si -1.870 3.360 36.341", "Si 0.089 4.489 37.022", "Si 0.839 4.923 39.224", "Si -1.922 5.551 33.118", "Si 3.850 0.017 33.863", "Si 3.852 0.022 36.209", "Si 5.766 1.119 37.038", "Si 5.551 0.653 39.332", "Si 0.002 2.217 33.118", "Si 1.945 3.314 33.862", "Si 1.949 3.313 36.208", "Si 3.854 4.425 37.037", "Si 3.348 4.470 39.333", "Mo 3.651 2.101 41.125", "Si 0.976 6.480 41.372", "Si 2.255 4.263 41.372", "Mo 5.531 3.187 43.516", "Si 6.825 0.958 43.441", "Si 4.248 5.422 43.442", "Mo -0.229 4.306 45.781", "Si 1.061 2.067 45.776", "Si -1.523 6.543 45.776", "Mo -0.219 4.312 41.411", "Si 0.972 2.150 41.175", "Si -1.497 6.425 41.176", "Mo 1.708 5.424 43.544", "Si 3.007 3.172 43.493", "Si 4.256 1.008 43.493", "Mo 3.632 6.535 45.767", "Si 4.909 4.299 45.766", "Si 6.182 2.091 45.766", "Mo 3.594 6.514 41.117", "Si 4.988 4.286 41.163", "Si 6.212 2.166 41.162", "Mo 1.692 0.970 43.429", "Si -0.880 5.413 43.540", "Si 0.402 3.188 43.540", "Mo 3.610 2.077 45.772", "Si 1.062 6.522 45.786", "Si 2.334 4.316 45.786", "Mo 1.698 5.418 48.053", "Si 2.986 3.185 48.056", "Si 4.257 0.983 48.056", "Mo 3.622 6.529 50.330", "Si 4.912 4.296 50.329", "Si 6.182 2.094 50.328", "Mo 1.698 0.973 52.604", "Si -0.863 5.409 52.604", "Si 0.409 3.205 52.604", "Mo 3.623 2.084 54.880", "Si 1.062 6.520 54.880", "Si 2.334 4.316 54.880", "Mo 1.697 0.973 48.056", "Si -0.865 5.408 48.056", "Si 0.407 3.204 48.056", "Mo 3.623 2.084 50.331", "Si 1.063 6.519 50.331", "Si 2.333 4.317 50.331", "Mo 5.548 3.196 52.604", "Si 6.837 0.963 52.604", "Si 4.259 5.428 52.604", "Mo -0.227 4.307 54.880", "Si 1.062 2.075 54.880", "Si -1.516 6.539 54.880", "Mo 5.544 3.194 48.049", "Si 6.837 0.962 48.048", "Si 4.257 5.429 48.048", "Mo -0.227 4.307 50.329", "Si 1.062 2.073 50.331", "Si -1.517 6.540 50.331", "Mo 1.698 5.418 52.604", "Si 2.987 3.186 52.604", "Si 4.259 0.983 52.604", "Mo 3.623 6.529 54.880", "Si 4.912 4.297 54.880", "Si 6.184 2.094 54.880"], "doped": ["Si -1.913 3.330 8.232", "Si 0.012 4.442 8.991", "Si 0.026 4.394 11.346", "Si 1.952 5.500 12.133", "Si 1.964 5.462 14.490", "Si -3.810 6.568 15.277", "Si -3.799 6.529 17.635", "Si -3.837 6.664 8.232", "Si 1.937 1.108 8.991", "Si 1.951 1.060 11.346", "Si 3.877 2.166 12.133", "Si 3.889 2.128 14.490", "Si -1.885 3.234 15.278", "Si -1.874 3.194 17.636", "Si 1.937 3.331 8.232", "Si 3.862 4.442 8.991", "Si 3.876 4.394 11.346", "Si -1.897 5.500 12.134", "Si -1.886 5.462 14.491", "Si 0.040 6.568 15.277", "Si 0.052 6.529 17.634", "Si 0.012 6.664 8.232", "Si 5.787 1.108 8.991", "Si 5.801 1.060 11.346", "Si 0.027 2.166 12.133", "Si 0.038 2.128 14.490", "Si 1.965 3.234 15.275", "Si 1.976 3.195 17.632", "H -1.912 3.331 6.737", "H -3.838 6.665 6.737", "H 1.937 3.331 6.737", "H 0.012 6.664 6.737", "Si 1.977 0.967 18.419", "Si 1.989 0.929 20.775", "Si 3.912 2.034 21.567", "Si 3.923 1.995 23.925", "Si -1.847 3.103 24.700", "Si -1.837 3.066 27.054", "Si 0.081 4.169 27.860", "Si 0.087 4.129 30.220", "Si 2.023 5.248 30.962", "Si 0.054 4.301 18.420", "Si 0.066 4.262 20.777", "Si 1.990 5.366 21.572", "Si 2.001 5.327 23.932", "Si -3.767 6.436 24.705", "Si -3.752 6.397 27.061", "Si 2.017 0.826 27.884", "Si 2.030 0.782 30.256", "Si 3.980 1.908 30.976", "Si 5.827 0.966 18.424", "Si 5.838 0.927 20.783", "Si 0.066 2.035 21.564", "Si 0.078 1.996 23.921", "Si 2.000 3.098 24.723", "Si 2.010 3.057 27.087", "Si 3.943 4.172 27.846", "Si 3.953 4.134 30.201", "Si -1.835 5.212 31.056", "Si 3.901 4.301 18.421", "Si 3.912 4.262 20.779", "Si -1.859 5.368 21.558", "Si -1.848 5.329 23.913", "Si 0.073 6.434 24.710", "Si 0.084 6.394 27.067", "Si 5.867 0.835 27.823", "Si 5.881 0.797 30.167", "Si 0.087 1.897 30.994", "Si 2.025 5.214 33.307", "Si 3.927 6.303 34.162", "Si 3.902 6.276 36.529", "Si 1.999 0.766 37.157", "Si 1.821 1.113 39.433", "Si 4.012 1.877 33.326", "Si -1.783 2.910 34.298", "Si -1.748 2.809 36.751", "Si 0.209 4.081 37.169", "Si 1.066 4.696 39.258", "Si -1.834 5.151 33.440", "Si 3.951 -0.343 34.087", "Si 3.936 -0.367 36.422", "Si 5.808 0.507 37.565", "N 5.572 -0.193 39.197", "Si 0.099 1.850 33.349", "Si 2.057 2.970 34.004", "Si 2.085 2.964 36.314", "Si 4.006 4.029 37.199", "Si 3.397 3.877 39.439", "Mo 3.584 2.157 41.304", "Si 1.023 6.709 40.846", "Si 2.264 4.344 41.451", "Mo 5.538 3.229 43.535", "Si 6.822 0.975 43.422", "Si 4.237 5.457 43.405", "Mo -0.235 4.332 45.810", "Si 1.055 2.097 45.776", "Si -1.528 6.568 45.764", "Mo -0.206 4.390 41.399", "Si 0.925 2.209 41.208", "Si -1.449 6.517 41.242", "Mo 1.703 5.457 43.588", "Si 2.994 3.203 43.530", "Si 4.268 1.008 43.476", "Mo 3.625 6.564 45.802", "Si 4.904 4.331 45.771", "Si 6.180 2.116 45.753", "Mo 3.609 6.530 41.087", "Si 5.022 4.344 41.133", "Si 6.162 2.200 41.254", "Mo 1.673 0.996 43.481", "Si -0.861 5.461 43.537", "Si 0.397 3.240 43.533", "Mo 3.612 2.105 45.800", "Si 1.056 6.553 45.794", "Si 2.332 4.350 45.768", "Mo 1.693 5.437 48.074", "Si 2.982 3.207 48.049", "Si 4.255 1.001 48.055", "Mo 3.621 6.539 50.340", "Si 4.909 4.308 50.323", "Si 6.182 2.102 50.324", "Mo 1.698 0.973 52.604", "Si -0.863 5.409 52.604", "Si 0.409 3.205 52.604", "Mo 3.623 2.084 54.881", "Si 1.062 6.520 54.881", "Si 2.334 4.316 54.881", "Mo 1.695 0.994 48.074", "Si -0.869 5.430 48.052", "Si 0.405 3.222 48.052", "Mo 3.621 2.094 50.341", "Si 1.060 6.531 50.327", "Si 2.333 4.325 50.327", "Mo 5.548 3.196 52.604", "Si 6.837 0.963 52.604", "Si 4.259 5.428 52.604", "Mo -0.227 4.307 54.881", "Si 1.062 2.075 54.881", "Si -1.516 6.539 54.881", "Mo 5.542 3.214 48.068", "Si 6.833 0.983 48.041", "Si 4.254 5.448 48.044", "Mo -0.229 4.316 50.340", "Si 1.059 2.085 50.325", "Si -1.517 6.548 50.326", "Mo 1.698 5.418 52.604", "Si 2.987 3.186 52.604", "Si 4.259 0.983 52.604", "Mo 3.623 6.529 54.881", "Si 4.912 4.297 54.881", "Si 6.184 2.094 54.881"]}, "notes_on_the_results": {"warnings": ["At the interface r²SCAN puts N 0.49 eV lower as an interstitial, so the main values aren't those of its lowest site.", "In r²SCAN the fit leaves MoSi₂ under a mean pressure of 7.0 GPa, which can move a misfitting dopant's energy there by tenths of an eV from a relaxed film's.", "Inside Si, r²SCAN puts N 0.26 eV lower as an interstitial, so the main value from there isn't counted from its lowest site.", "Inside MoSi₂, r²SCAN puts N 0.31 eV lower in place of Mo, so the main value from there isn't counted from its lowest site."]}, "run_times": ["r²SCAN relaxation in our DFT code, 59 runs (151 to 152 atoms): 118 to 1,283 s each on 16 vCPUs (AMD EPYC, Intel Xeon).", "search of the dopant's sites with the learned potential PET-MAD (151 atoms): 535 s on 16 vCPUs (AMD EPYC).", "r²SCAN single point in our DFT code, 29 runs (2 to 152 atoms): 3 to 679 s each on 16 vCPUs (AMD EPYC).", "r²SCAN single point in our DFT code, 4 runs (151 to 152 atoms): 431 to 1,015 s each on 32 vCPUs (AMD EPYC).", "HSE06 single point in our DFT code, 6 runs (151 to 152 atoms): 192 to 685 s each on 32 vCPUs (AMD EPYC).", "HSE06 single point in our DFT code, 5 runs (2 to 152 atoms): 7 to 206 s each on 16 vCPUs (AMD EPYC).", "run in our DFT code that needed a larger machine, 2 runs (151 atoms): 437 to 529 s each on 32 vCPUs (AMD EPYC).", "run in our DFT code that needed a larger machine, 2 runs (151 atoms): 467 to 680 s each on 60 vCPUs (Intel Xeon).", "HSE06 single point in our DFT code, 2 runs (151 atoms): 558 to 793 s each on 60 vCPUs (Intel Xeon).", "HSE06 single point in our DFT code, with no result: 1,539 s on 32 vCPUs (AMD EPYC).", "r²SCAN band edges of a bulk crystal in our DFT code, 2 runs (2 atoms): 5 s each on 16 vCPUs (AMD EPYC).", "HSE06 band edges of a bulk crystal in our DFT code (2 atoms): 7 s on 16 vCPUs (AMD EPYC)."]}